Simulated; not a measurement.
{"defect": "a vacancy of O", "passivant": "Cl", "place": "0.4 Å into the amorphous Al₂O₃ from interface 1, amorphous In₃GaZn₂O₈ under amorphous Al₂O₃", "stack": "amorphous Al₂O₃ on amorphous In₃GaZn₂O₈", "series": ["the passivants of one O vacancy (at O134, a vacancy of O) in a stack of amorphous Al₂O₃ on amorphous In₃GaZn₂O₈, by the passivant", "Cl, at the vacancy that O134 leaves in a stack of amorphous Al₂O₃ on amorphous InGa₃Zn₂O₈, and in stacks made from the same glass, by the channel's share of In among In and Ga"], "model": "The clean cell has 270 atoms and is 11.0 × 11.0 Å in the plane. It repeats 15 Å of amorphous In₃GaZn₂O₈ and 12 Å of amorphous Al₂O₃, with no vacuum. The periodic stack has 15 Å of amorphous In₃GaZn₂O₈ and 12 Å of amorphous Al₂O₃, with two abrupt interfaces and no hydrogen. Both glasses were melted and quenched together, with walls to keep their cations from mixing, on the learned potential NEP89, and then annealed on the learned potential PET-MAD, while a restraint kept the layers from polarising along the normal. This one was chosen from 8 that r²SCAN relaxed, by their energies, gaps, built-in fields and odd coordinations. It was quenched as InGaZnO₄, and In then replaced half of the Ga, evenly in depth and on the sites with more neighbours. r²SCAN aged it by keeping whichever of 882 local disturbances lowered it, and relaxed its atoms and its period at a fixed area. The glass rearranged on that replacement, with atoms moving by up to 2.1 Å, so a site may have other neighbours than in the InGaZnO₄ stack. It is one model of many possible local structures.", "method": "Plane-wave PAW DFT in our DFT code, with waves that fade out about a cutoff of 510 eV and end at 561, the one k-point (¼, ¼, ¼) and 0.01 eV of Gaussian smearing. The meta-GGA r²SCAN and the screened hybrid HSE06 each relaxed all the atoms, at a fixed lattice. The learned potential PET-MAD, which knows no charge, relaxed 52 starts of the bare defect and 92 with the passivant, and proposed their forms. Rough neutral single points, and then the relaxed states' orbitals, suggested which charges could be stable with the Fermi level between about -0.1 and 3.9 eV on HSE06's scale below. No charge past ±4 was tried, nor past ±2 in a cell that differs from the clean one only by an O atom or an added H. r²SCAN relaxed the likeliest forms, and any that were built by rule, with the charge +2, +1 or 0 when bare and +1 or 0 with the passivant. In each charge that the bare defect or the passivated one held, it also relaxed any new form among the lowest two that another learned potential found from those forms and 32 or more distortions. For the bare and the passivated defect that search had two rounds, whose starts and forms are counted together, repeats included. The second had more and other distortions, and handed up to twice as many forms to r²SCAN. HSE06 relaxed the lowest of them, and further starts. Each charge's lowest state was then solved again with a free spin and a search for lower electronic states. A charge counts only if it stays at the defect, and its periodic images are removed by this study's own solution of Komsa and Pasquarello's model for layered dielectrics. The single points are only of the charges that HSE06 holds. So small a cell can't show a shallow level. A layer's band edges are calculated apart, in the same functional on a k-mesh, and lined up by the potential at its inner atoms. They are the bulk material's, and lack a thin layer's confinement, though a monolayer's are those of the lone sheet. A crystal's have r²SCAN's shift from spin–orbit coupling, which nothing else has, and a glass's lie in the tails of its bands. No energy has vibrations or temperature.", "known_errors": "Against 10 measured activation energies of H₂'s reaction with dangling bonds and of the H's loss, with zero-point terms, HSE06 was 0.35 eV off on average (16% of their size). That missed our marks, but beat predicting no change between like cases. The others' mean misses were: HISS 0.36 eV (17%), r²SCAN 0.39 eV (18%). At the Si and Ge of a channel, its barriers counted from H₂ in the gas were on average 0.33 eV too low (21%), and its energies to free an H atom 0.48 eV too high (18%). Some of the measured barriers count from H₂ dissolved in the oxide, which could move that first error by 0.1 eV (6%) either way. Those are all in Si, SiGe, SiC or SiO₂, and no other material's, passivant's or step's energy was checked. r²SCAN's anharmonic X–H stretches were on average 2.6% from 12 measured ones, some of them on free surfaces. That failed our check, as it did no better between like cases than predicting no change. Against 10 measured levels of dangling bonds at Si and SiC under SiO₂, HSE06 was 0.58 eV off on average (28% of the gap). That failed our check, as it did no better between like cases than predicting no change. On Si its +1/0 levels were on average 0.31 eV too low (28%), and its 0/−1 levels 0.13 eV too high (12%). On SiC those of a C adatom over a second-layer C, which may not be the measured centre, were 2.01 eV too high (62%). Against 46 measured levels of main-group defects in bulk crystals, placed in the middle of such stacks' channels, HSE06 gave a value for 43, and was 0.13 eV off on average (7% of the gap). That missed our marks, but beat predicting no change between like cases. Against 24 measured levels of transition metals placed likewise, HSE06 was 0.18 eV off on average (13% of the gap). That passed our check. Against 9 measured levels in insulators, which are less surely assigned, HSE06 gave a value for 7, and was 0.54 eV off on average (8% of the insulator's calculated gap), mostly too low. That missed our marks, but beat predicting no change between like cases. Against 36 measured valence offsets at insulators, HSE06 was 0.73 eV off on average (36% of their size), mostly too low. That missed our marks, but beat predicting no change between like cases. HSE06's isotropic hyperfine couplings were a median of 22% from 9 measured ones. That missed our marks, but beat predicting no change between like cases. A 4×4 k-mesh moved r²SCAN's formation energies of seven defects by up to 0.03 eV (about 1%) in a stack on Si that is 12 Å wide, and a Si vacancy's by 0.18 eV (about 5%) in one of 11 Å. The search for forms had one round unless the method says two, and it can miss a lower one, above all in a glass. After one round, a harder search put some charge over 0.1 eV lower in r²SCAN in 18 of 70 random defects, by 0.55 eV on average (19% of those formation energies) and up to 1.3. After two, a third round did so in 8 of 50 others, by 0.47 eV on average (23% of those formation energies) and up to 1.0. A state with fewer than two unpaired electrons had our DFT code's light search for lower electronic states, and its standard one lowered none of 180 such states. In 139 defects, VASP's r²SCAN levels on the same structures differed by 0.02 eV on average (0.8% of the first layer's HSE06 gap). In 73 cases drawn at random, a wider search from another seed found a passivated form over 0.1 eV lower in r²SCAN for 21, by up to 3.44 eV (74% of its binding energy). In 69 cases, VASP's r²SCAN binding energy on the same structures differed by 0.03 eV on average (0.5%).", "notes": ["In HSE06 the valence band of amorphous Al₂O₃ reaches into the gap of amorphous In₃GaZn₂O₈, to 0.15 eV, so a level or a Fermi level under that lies in that band.", "Bare: No vacancy was annealed. An ionic glass can close up around an ionised one, so charge +2 may reach lower forms, which would raise its levels. In two bulk cells of amorphous IGZO, anneals gained 0.5 to 0.9 eV, though much of that may have been the glass's own ageing.", "Bare: The defect may have further levels in its own layer's wider gap, since a charge whose orbital lies in the bands of amorphous In₃GaZn₂O₈ can't be kept on it here.", "Bare: At a level outside the gap of amorphous In₃GaZn₂O₈, one of the two charges would in time give its carrier to those bands. It stays at the defect here, since this thin cell's gap is wider or its own atoms hold it.", "With the passivant: Other charges were tried only in r²SCAN, which gave none that HSE06 took up. This cell can't show a shallow level.", "With the passivant: The defect may have further levels in its own layer's wider gap, since a charge whose orbital lies in the bands of amorphous In₃GaZn₂O₈ can't be kept on it here.", "Bare: In a separate study of the same states, a cell of twice the area moved HSE06's level +2/+1 by -0.23 eV (10% of the gap). So the levels aren't converged to better than that."], "conventions": "Edges, levels and orbitals count from each functional's own valence edge of amorphous In₃GaZn₂O₈, where that layer comes nearest to the bare defect. A built-in field makes that edge vary with depth, which moves any energy that changes the charge. A binding energy is what it takes to remove the passivant, and a reaction energy is negative where passivation gives energy off. An energy at an edge or at mid-gap has the Fermi level there in amorphous In₃GaZn₂O₈, and each defect in its lowest held charge. Atoms keep their numbers in the clean stack, added ones follow those, and z runs across the layers. Each near atom is at its periodic image nearest the defect, so a bond may cross the cell's edge. An IAO charge is an atom's charge in our DFT code's intrinsic atomic orbitals.", "band_edges_eV": {"HSE06": {"amorphous In₃GaZn₂O₈": {"valence": 0.0, "conduction": 2.26}, "amorphous Al₂O₃": {"valence": 0.15, "conduction": 5.59}}, "HISS": {"amorphous In₃GaZn₂O₈": {"valence": 0.0, "conduction": 3.19}, "amorphous Al₂O₃": {"valence": 0.07, "conduction": 6.57}}, "TASK": {"amorphous In₃GaZn₂O₈": {"valence": 0.0, "conduction": 2.07}, "amorphous Al₂O₃": {"valence": 0.04, "conduction": 6.15}}, "r²SCAN": {"amorphous In₃GaZn₂O₈": {"valence": 0.0, "conduction": 1.18}, "amorphous Al₂O₃": {"valence": 0.14, "conduction": 4.51}}}, "binding_energy_eV": {"against a free Cl atom": {"with both in charge +1": {"HSE06": 5.01, "HISS": 5.07}, "at the conduction edge": {"HSE06": 2.23, "HISS": 2.67, "r²SCAN": 2.33}}}, "effect on the gap of amorphous In₃GaZn₂O₈": {"bare, it has the charge +2 across the gap, as a fixed charge or an ionised donor; with the passivant, it has the charge +1 across the gap, as a fixed charge or an ionised donor": ["HSE06", "HISS", "r²SCAN"]}, "lowest_held_charges_as_the_Fermi_level_rises_through_that_gap": {"bare": {"HSE06": ["+2"], "HISS": ["+2"], "TASK": ["+2"], "r²SCAN": ["+2"]}, "passivated": {"HSE06": ["+1"], "HISS": ["+1"], "r²SCAN": ["+1"]}}, "charge_transition_levels_eV": {"bare": {"+2/0": {"HSE06": 3.93, "HISS": 4.51, "TASK": 3.31, "r²SCAN": 3.06}, "+1/0, which are never the lowest together in HSE06": {"HSE06": 2.82, "HISS": 3.44, "TASK": 2.08}}, "passivated": "No deep level was found."}, "agreement_of_the_functionals": {"spread_of_the_binding_energy_at_mid-gap": "0.67 eV, or 61% of HSE06's binding energy", "all_give_the_reaction_with_the_elements_one_sign": false, "all_give_one_effect_on_the_gap": true}, "bare_at_mid-gap_in_HSE06": [{"charge": "+2", "net_spin_moment_mu_B": 0, "atoms": [{"atom": "Al149", "bonds_angstrom": {"O204": 1.699, "O105": 1.704, "O130": 1.744, "O246": 1.783}, "bond_angles_degrees": [99.4, 103.0, 107.1, 111.5, 113.5, 120.9], "iao_charge": 1.29, "iao_charge_in_the_clean_stack": 1.31}, {"atom": "Al182", "bonds_angstrom": {"O210": 1.758, "O113": 1.819, "O62": 1.842, "O115": 1.908, "O98": 2.135}, "iao_charge": 1.36, "iao_charge_in_the_clean_stack": 1.36}, {"atom": "Al179", "bonds_angstrom": {"O112": 1.733, "O216": 1.786, "O106": 1.79, "O62": 1.791}, "bond_angles_degrees": [92.5, 99.2, 105.7, 115.9, 117.2, 124.3], "iao_charge": 1.29, "iao_charge_in_the_clean_stack": 1.27}, {"atom": "In40", "bonds_angstrom": {"O78": 2.043, "O90": 2.06, "O130": 2.098, "O103": 2.116, "O246": 2.345}, "iao_charge": 1.25, "iao_charge_in_the_clean_stack": 1.28}, {"atom": "O105", "bonds_angstrom": {"Al149": 1.704, "Al169": 1.743, "Al153": 1.956}, "bond_angles_degrees": [94.7, 120.9, 143.8], "iao_charge": -0.92, "iao_charge_in_the_clean_stack": -0.91}, {"atom": "Zn47", "bonds_angstrom": {"O246": 1.947, "O216": 1.973, "O226": 1.999, "O268": 2.119}, "bond_angles_degrees": [76.8, 95.6, 103.7, 111.8, 131.5, 141.3], "iao_charge": 1.55, "iao_charge_in_the_clean_stack": 1.53}, {"atom": "O240", "bonds_angstrom": {"Al164": 1.753, "Al153": 1.823, "Al172": 1.916}, "bond_angles_degrees": [96.2, 125.2, 126.4], "iao_charge": -0.91, "iao_charge_in_the_clean_stack": -0.94}], "distances_across_the_defect_angstrom": {"Al182–Al179": 3.41, "Al149–Al179": 4.9, "Al149–Al182": 5.16}, "new_bonds_angstrom": {"Ga18–O129": 2.12, "Zn47–O268": 2.12, "O98–Al182": 2.14, "O105–Al153": 1.96, "O115–Al182": 1.91, "Al149–O246": 1.78}, "broken_bonds_angstrom": {"In40–O105": 3.56, "Zn47–O240": 3.02}, "largest_move_of_a_host_atom_angstrom": {"within 5 Å": 1.26, "beyond": 0.75}, "included_correction_for_periodic_images_eV": 0.23}], "passivated_in_HSE06": [{"charge": "+1", "net_spin_moment_mu_B": 0, "atoms": [{"atom": "Cl271", "bonds_angstrom": {"Al179": 2.441, "Al182": 2.493, "Al171": 2.572}, "bond_angles_degrees": [77.5, 81.8, 109.6], "iao_charge": -0.17}, {"atom": "In40", "bonds_angstrom": {"O78": 2.049, "O90": 2.068, "O130": 2.078, "O103": 2.107, "O246": 2.328}, "iao_charge": 1.25, "iao_charge_in_the_clean_stack": 1.28}, {"atom": "O105", "bonds_angstrom": {"Al149": 1.713, "Al169": 1.751, "Al153": 1.957}, "bond_angles_degrees": [94.2, 122.6, 138.4], "iao_charge": -0.93, "iao_charge_in_the_clean_stack": -0.91}, {"atom": "Zn47", "bonds_angstrom": {"O246": 1.969, "O216": 1.975, "O226": 1.998, "O268": 2.19}, "bond_angles_degrees": [75.4, 96.7, 103.6, 111.1, 129.8, 144.2], "iao_charge": 1.54, "iao_charge_in_the_clean_stack": 1.53}, {"atom": "O240", "bonds_angstrom": {"Al164": 1.75, "Al153": 1.823, "Al172": 1.918}, "bond_angles_degrees": [96.6, 124.7, 126.9], "iao_charge": -0.92, "iao_charge_in_the_clean_stack": -0.94}], "new_bonds_angstrom": {"Zn47–O268": 2.19, "O105–Al153": 1.96, "O115–Al182": 1.98, "Al149–O246": 1.81, "Al171–Cl271": 2.57, "Al179–Cl271": 2.44, "Al182–Cl271": 2.49}, "broken_bonds_angstrom": {"In40–O105": 3.52, "Zn47–O240": 2.95}, "largest_move_of_a_host_atom_angstrom": {"within 5 Å": 1.23, "beyond": 0.68}, "included_correction_for_periodic_images_eV": 0.01, "near_atoms_angstrom": {"Cl271": [0.0, 0.0, 0.0], "Al179": [-2.31, -0.16, -0.78], "Al182": [-0.95, 1.9, 1.31], "Al171": [0.16, -0.86, 2.42], "O62": [-2.42, 1.22, 0.42], "Al149": [2.49, -0.42, -1.17], "O210": [-0.81, 0.71, 2.63], "O130": [1.41, -0.14, -2.53], "O82": [1.94, -0.2, 2.16], "O106": [-2.11, -1.95, -0.52], "O112": [-1.69, 0.13, -2.41], "O105": [2.8, 0.92, -0.15], "O113": [0.57, 2.8, 1.0], "O229": [0.72, -2.42, 1.7], "O204": [2.46, -1.84, -0.23], "Al169": [2.11, 2.49, 0.21], "In31": [-0.25, -1.32, -3.03], "Al172": [2.6, -1.86, 1.6], "Al153": [3.63, 0.73, 1.61], "O216": [-4.12, -0.4, -0.89], "O246": [4.04, -0.33, -2.12], "O240": [4.28, -0.96, 1.42], "In40": [2.81, 0.89, -3.67], "Zn47": [5.2, 0.64, -0.87], "O90": [1.99, 2.58, -4.55], "O226": [5.37, 1.32, 1.0], "O268": [4.9, 2.81, -1.04], "Al164": [-5.19, -1.58, 2.01], "O78": [3.27, -0.81, -4.72], "O103": [4.65, 1.86, -4.03]}}], "higher_forms_with_the_passivant": {"charge +1": {"r²SCAN": [{"eV_higher": 0.54, "net_spin_moment_mu_B": 0, "new_bonds_angstrom": {"O115–Al182": 1.97, "Al149–O246": 1.84, "Al171–Cl271": 2.56, "Al179–Cl271": 2.47, "Al182–Cl271": 2.47}}, {"eV_higher": 0.88, "net_spin_moment_mu_B": 0, "new_bonds_angstrom": {"In14–O62": 2.47, "Zn47–O268": 2.21, "O98–Al182": 2.04, "O105–Al153": 1.95, "O115–Al182": 1.88, "Al149–O246": 1.84, "Al156–O210": 2.14, "Al171–Cl271": 2.45, "Al179–Cl271": 2.47, "Al182–O196": 1.94}, "broken_bonds_angstrom": {"In14–O115": 2.66, "In40–O105": 3.59, "O62–Al182": 3.28}}]}}, "charges_tried_and_not_held_with_the_passivant": {"r²SCAN": {"0": "an electron lay in the stack's own empty states, wholly or in part"}}, "run_times": ["r²SCAN relaxation in our DFT code, 26 runs (269 to 270 atoms): 64 to 726 s each on 16 vCPUs (AMD EPYC, Intel Xeon).", "search of the defect's forms with the learned potential PET-MAD, 4 runs (269 to 270 atoms): 215 to 522 s each on 16 vCPUs (AMD EPYC, Intel Xeon).", "r²SCAN single point with a search for lower states in our DFT code, 4 runs (269 to 270 atoms): 129 to 232 s each on 16 vCPUs (AMD EPYC, Intel Xeon).", "r²SCAN rough single points on the proposed forms in our DFT code, 11 runs (269 to 270 atoms): 28 to 168 s each on 16 vCPUs (AMD EPYC).", "relaxations with a learned potential, and not DFT, 6 runs (269 to 270 atoms): 9 to 17 s each on one shared H100.", "HSE06 relaxation in our DFT code, 2 runs (270 atoms): 24 to 32 s each on one H200.", "HSE06 single point with a search for lower states in our DFT code (270 atoms): 598 s on 32 vCPUs (AMD EPYC).", "HSE06 relaxation in our DFT code, 2 runs (269 atoms): 411 to 464 s each on 16 vCPUs (AMD EPYC).", "HSE06 relaxation in our DFT code (269 atoms): 32 s on one H100.", "HSE06 single point with a search for lower states in our DFT code, 3 runs (269 to 270 atoms): 36 to 40 s each on one H200.", "HSE06 single point with a search for lower states in our DFT code (269 atoms): 44 s on one H100.", "HISS single point with a search for lower states in our DFT code, 3 runs (269 atoms): 59 to 63 s each on one H200.", "HISS single point with a search for lower states in our DFT code (270 atoms): 909 s on 32 vCPUs (Intel Xeon).", "TASK single point with a search for lower states in our DFT code, 4 runs (269 to 270 atoms): 136 to 293 s each on 16 vCPUs (AMD EPYC).", "HISS single point with a search for lower states in our DFT code (270 atoms): 58 s on one H100."]}